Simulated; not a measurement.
{"formula": "BaHI3O9", "space_group": "P2_1/c", "property": "point defect", "of": {"defect": "K on Ba's site"}, "method": {"name": "DD-RSH-CAM supercell at one k-point, with the atoms held where r²SCAN left them after a search in PBEsol, and corrected for its size", "program": "VASP 6.6.1, with our DFT code for the band gap and the permittivities, and pydefect 0.10.1 for the correction", "known_error": "Four deep acceptors' levels were 0.4 to 1.2 eV deeper than measured."}, "notes": ["Charges from +3 to −1 were calculated, in a supercell of 112 atoms whose images lie 11.2 Å apart. There, at one mean-value k-point, away from Γ, VASP relaxed 18 defect structures with PBEsol, and then, with r²SCAN, the best at each charge that the defect held. A relaxation stops, often at its first step in the second functional, once it is predicted to gain under 4 meV more in the first or 8 meV in the second, and that gain is counted. One that runs out of steps may have up to 50 meV left. The size correction (after Kumagai and Oba) uses a static permittivity of 9.0 to 11.4 by axis.", "VASP then ran DD-RSH-CAM on six of the defect's structures and on the perfect cell, with the atoms held. Those are the states that were stable in r²SCAN or might become so, and the hybrid hasn't tested any other charge. The valence-band top is the perfect cell's highest level, moved by r²SCAN's step from its k-point to the true top, and the gap of 6.1 eV is DD-RSH-CAM's by our DFT code. These values leave out spin–orbit coupling, which narrows the ground state's gap by 0.11 eV. DD-RSH-CAM's share of exact exchange falls from 100% at short range to 27% at long range, which is the inverse of the crystal's electronic permittivity, and is half way between at 0.4 Å.", "This K has no valence electron left to give once the defect's charge is −1, so at +3 the further holes are on the host's atoms. Only the nearest neighbours are listed, so longer bonds may be left out.", "In our tests on nine oxides of Zn, Cd or main-group metals, DD-RSH-CAM's gap was always wider than the measured one, by 0.7 eV on average. So this gap may be too wide, and levels may lie nearer one edge or both than is given.", "The remaining notes are on the crystal's structure and ground state.", "The gap in r²SCAN is typically 20 to 30% too narrow, by our tests.", "With spin–orbit coupling a gap in r²SCAN is usually too narrow, so it needn't be nearer the real one than the gap without."], "caution": "Some of these results are doubtful; see the notes after them.", "structure": {"cell": {"a": 7.793, "b": 8.038, "c": 13.849, "beta": 92.76}, "sites": [["Ba", "4e", 0.1513, 0.2041, 0.001], ["H", "4e", 0.2817, 0.6635, 0.6759], ["I", "4e", 0.0299, 0.5095, 0.2318], ["I", "4e", 0.3219, 0.6696, 0.9667], ["I", "4e", 0.4335, 0.2054, 0.2715], ["O", "4e", 0.0071, 0.1889, 0.6701], ["O", "4e", 0.0527, 0.5469, 0.6526], ["O", "4e", 0.1623, 0.1031, 0.3287], ["O", "4e", 0.1804, 0.5526, 0.0415], ["O", "4e", 0.2329, 0.6277, 0.4874], ["O", "4e", 0.3375, 0.7019, 0.7367], ["O", "4e", 0.3378, 0.1005, 0.8045], ["O", "4e", 0.4031, 0.2152, 0.1421], ["O", "4e", 0.485, 0.1758, 0.4524]], "relaxed_in": "r²SCAN", "starting_structure": "a measured one from the Crystallography Open Database"}, "values": {"host_band_gap_eV": 6.14, "stable_charges": null, "transition_levels": [{"charges": "+3/+2", "above_valence_band_eV": null, "below_conduction_band_eV": null}, {"charges": "+2/-1", "above_valence_band_eV": null, "below_conduction_band_eV": null}]}, "ground_state": {"method": "r²SCAN", "program": "our DFT code", "energy_above_hull_meV_per_atom": 0, "magnetic_order": "none"}, "notes_on_the_results": {"notes": ["The study in r²SCAN has these doubts. At a charge of +3, but for the move of the valence-band top to HSE06's, holes are bound hardly more deeply than in the perfect crystal, if at all, and may lie on the host. So that charge isn't counted. At a charge of +2, but for the move of the valence-band top to HSE06's, holes are bound hardly more deeply than in the perfect crystal, if at all, and may lie on the host. So that charge isn't counted. The closed shell at a charge of +1 came out unstable beside a stable open one, from whose structure it wasn't started. So a lower form or spin of it may have been missed, and its energy and levels aren't settled. By this method a hole also traps itself in the perfect crystal, by 0.67 eV, so no more than the rest of its depth binds it to the defect. Whether a charge more positive than +1 is stable isn't known, since that turns on an energy that this method can't give. The hybrid ran only on its structures, so a level beside a charge of +3, +2 and +1 isn't settled here either.", "As the Fermi level rises through the gap, the defect's charge seems to go from +3 to +2, then −1. (+3/+2) isn't settled, and came out 1.22 eV above the valence-band top and 4.92 eV below the conduction-band bottom. (+2/−1) isn't settled, and came out 1.71 eV above the valence-band top and 4.43 eV below the conduction-band bottom. It takes more than one electron at once (negative U), and there the charge +1 lies 0.54 eV higher and 0 lies 0.30 eV higher.", "Counting from the valence-band top, the study from r²SCAN's energies, in HSE06's gap of 4.7 eV, has (+3/+2) at 0.43 eV; (+2/0) unsettled at 0.67 eV; (0/−1) at 1.13 eV. That puts (+3/+2) 4.31 eV and (0/−1) 3.60 eV below HSE06's conduction-band bottom. That study's energy at a charge of 0 isn't plain r²SCAN's, whose self-interaction tends to spread a carrier. The trapped hole's energy is taken from its orbital, as calculated in the same structure without that carrier. Not all of that study's levels are settled.", "At a charge of −1, it has 11 O at 2.78 to 3.39 Å, where Ba had 11 O at 2.70 to 3.27 Å. At a charge of +2, with one unpaired electron and 88% of the atoms' spin on two O, it has 11 O at 2.79 to 3.33 Å, where Ba had 11 O at 2.70 to 3.27 Å, and one O atom has moved 2.2 Å off its site, and two O have formed a bond of 1.31 Å. At a charge of +3, it has 11 O at 2.84 to 3.46 Å, where Ba had 11 O at 2.70 to 3.27 Å, and one O atom has moved 2.7 Å off its site, and two O have formed a bond of 1.44 Å.", "At a charge of +3, DD-RSH-CAM leaves a force of 2.7 eV/Å, net of any in the perfect cell, on an atom, so that state might gain up to some tenths of an eV by relaxing. With self-interaction taken out, the study in r²SCAN traps a hole 1.13 eV from the valence-band top, at a charge of 0. Methods can differ by half an eV or more on such a carrier, even on one structure.", "At a charge of +3 at least one starting structure didn't settle, or rearranged the whole cell, and is left out.", "The remaining notes are on the crystal's structure and ground state.", "The ground state's band edges weren't searched for again with spin–orbit coupling, so its gap with that may be too wide."]}, "run_times": {"this_property": ["Our DFT code, r²SCAN DFPT permittivity and Born charges with their ground state (56 atoms, 12 k-points, further k-points of its own for the field's response): 58 s on 16 vCPUs (AMD EPYC).", "Our DFT code, RPA@r²SCAN dielectric matrix at one q-point with its ground state (56 atoms, 1 k-point, 3,615 empty bands, 100 eV screening cutoff): 4.3 min on 16 vCPUs (Intel Xeon).", "Our DFT code, DD-RSH-CAM single point (56 atoms, 8 k-points): 2.8 min on 32 vCPUs (AMD EPYC).", "Our DFT code, DD-RSH-CAM's screened stand-in single point with band energies (56 atoms, 8 k-points, bands at 2 k-points): 8.3 min on 32 vCPUs (Intel Xeon).", "Our DFT code, r²SCAN single point (56 atoms, 12 k-points): 9 s on 16 vCPUs (AMD EPYC).", "Our DFT code, HSE06 single point with band energies (56 atoms, 8 k-points, bands at 2 k-points): 4.8 min on 32 vCPUs (AMD EPYC).", "Our DFT code, r²SCAN single point with band energies (56 atoms, 24 k-points, bands at 4 k-points): 20 s on 16 vCPUs (AMD EPYC).", "Our DFT code, r²SCAN DFPT Γ-point phonons, permittivity and Born charges with their ground state (56 atoms, 12 k-points, further k-points of its own for the field's response): 9.4 min on 16 vCPUs (Intel Xeon).", "pydefect, finite-size charge corrections, 34 runs: 2 to 5 s each on 4 vCPUs, summing to 77 s.", "Its runs, timed or not, include those on the perfect crystal, and the semilocal search for the defect's structures."]}}